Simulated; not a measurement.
{"material": "amorphous Ge₁₁Se₆₆Te₂₃", "nominal_atomic_percent": {"Ge": 11.0, "Se": 66.0, "Te": 23.0}, "how_its_cells_were_made": "A learned potential (a NEP) cooled 6 melts of about 100 atoms (starting temperature 1200 K) at 0.7 K/ps, under 0.3 GPa, and another, PET-MAD, annealed them. VASP, in r²SCAN+rVV10 without spin, then relaxed each glass's atoms and volume at 0 K. The melts were cooled under a load, which was chosen to bring six trial glasses near their measured densities. So fast a quench leaves more disorder than a real glass has, and the composition may really crystallise or unmix.", "cell": "Number 2 of 6. One cell's values scatter about the glass's.", "atoms_in_the_cell": {"Ge": 11, "Se": 66, "Te": 23}, "structure": {"method": "A learned potential's quench, last relaxed in r²SCAN+rVV10 by our DFT code.", "cubic_cell_side_angstrom": 14.799, "positions_angstrom": {"Ge": [[13.5, 10.49, 4.53], [2.45, 2.87, 11.64], [7.26, 9.93, 13.18], [9.07, 2.78, 9.64], [13.65, 8.58, 1.6], [11.13, 6.16, 1.43], [5.57, 3.12, 9.7], [4.13, 10.25, 11.44], [12.76, 6.96, 4.63], [5.05, 12.54, 14.25], [7.58, 9.28, 5.98]], "Se": [[10.83, 1.66, 10.82], [6.0, 4.42, 1.65], [1.55, 2.27, 13.71], [2.08, 5.23, 11.15], [12.31, 10.31, 2.48], [0.66, 9.69, 0.53], [12.29, 4.09, 1.69], [4.8, 2.58, 11.87], [0.99, 10.65, 4.07], [1.91, 14.7, 2.16], [13.3, 5.86, 11.27], [9.57, 9.34, 12.89], [6.62, 5.25, 9.64], [3.85, 3.15, 8.07], [6.07, 8.87, 11.43], [6.5, 9.1, 0.48], [10.77, 3.06, 12.79], [8.39, 4.54, 11.06], [3.51, 10.8, 13.67], [6.21, 14.79, 6.22], [3.37, 5.62, 2.96], [7.22, 5.01, 3.59], [1.29, 8.55, 7.38], [14.57, 6.98, 3.1], [10.63, 7.04, 3.58], [13.58, 0.75, 0.54], [12.97, 5.01, 5.96], [5.99, 9.33, 4.14], [13.53, 1.11, 7.9], [12.39, 7.52, 14.72], [9.52, 10.56, 5.37], [8.04, 6.97, 6.55], [10.19, 6.83, 7.51], [7.15, 12.32, 13.14], [4.04, 10.27, 5.01], [8.91, 6.22, 0.52], [7.23, 1.51, 4.75], [14.45, 0.69, 11.16], [3.61, 5.62, 8.3], [14.48, 13.19, 10.57], [3.65, 14.29, 13.47], [12.71, 12.49, 5.45], [4.37, 14.03, 5.0], [8.32, 12.42, 4.63], [1.48, 1.56, 9.91], [0.5, 14.02, 0.36], [12.88, 11.82, 13.7], [5.28, 12.63, 1.83], [9.28, 6.99, 13.11], [7.36, 2.91, 0.43], [11.48, 14.73, 8.31], [0.67, 3.13, 3.44], [0.17, 5.19, 9.76], [0.21, 11.93, 12.41], [12.9, 8.82, 6.11], [4.14, 12.02, 9.82], [6.48, 0.8, 1.04], [7.16, 1.38, 9.37], [13.82, 1.03, 5.61], [6.9, 9.69, 8.22], [2.9, 12.55, 2.2], [3.37, 8.46, 8.56], [2.32, 8.83, 10.73], [3.64, 7.57, 14.27], [2.65, 0.67, 5.69], [3.83, 5.25, 14.0]], "Te": [[12.21, 14.17, 2.29], [8.54, 12.26, 2.01], [9.91, 7.87, 9.87], [3.22, 3.13, 4.25], [11.04, 2.99, 3.61], [12.33, 9.04, 10.08], [9.79, 0.8, 6.55], [6.54, 12.07, 9.03], [9.96, 12.36, 10.85], [2.11, 4.53, 1.02], [2.35, 8.26, 5.05], [4.66, 6.61, 6.16], [0.31, 13.65, 5.24], [1.21, 7.97, 13.54], [0.67, 4.51, 5.62], [4.02, 1.5, 0.24], [9.88, 3.47, 7.27], [11.69, 11.48, 8.92], [8.68, 9.53, 1.73], [10.02, 0.94, 2.08], [13.16, 3.88, 12.88], [6.07, 3.76, 5.51], [11.55, 13.68, 12.73]]}}, "density": {"method": "The volume that VASP's r²SCAN+rVV10 gave after the learned potential's quench.", "known_error": "It was about 4% under the measured density in 32 chalcogenide glasses and films.", "g_per_cm3": 4.58}, "thermal_conductivity": {"method": "Calculated by the harmonic theory of Allen and Feldman, in r²SCAN+rVV10 without spin, by our plane-wave PAW DFT code. That relaxed the cell's atoms again at its volume, to 0.003 eV/Å, and found its force constants by perturbation theory, at 300 eV and Γ. They were interpolated to 4×4×4 wavevectors. The long-ranged forces of the Born charges are left out in this cell, where the filled and empty levels at that k-point, which may be a defect's, lie within 0.5 eV, and the levels there are smeared by 0.05 eV. A mode's diffusivity sums its couplings to the others by the heat flux, and we gave that sum's delta function a Gaussian's standard deviation of 0.33 meV, which is four spacings of the lower half of the modes. The modes have Bose–Einstein statistics, and the structure is frozen at every temperature. Anharmonicity, the long free paths of sound waves, any electrons' heat and a film's interfaces are left out.", "known_error": "It usually reads low, and it failed its check on changes. For about 35 chalcogenide glasses and films at room temperature, it gave a median of about 0.75 of the measured value, and 0.6 to 1.15 for eight in ten. Most bulk selenides read about 0.7, as did Ge₂Sb₂Te₅, the best-measured film, while one laboratory's films and two Te-rich glasses mostly read high. It followed the changes among bulk Ge–Ga–Se glasses, but among like tellurides it did worse than assuming none. Other temperatures are unchecked, and many such glasses soften or crystallise below 600 K.", "at_300_k_w_per_m_k": 0.127, "along_x_y_and_z_at_300_k_w_per_m_k": [0.13, 0.128, 0.122], "by_temperature_w_per_m_k": {"100 K": 0.119, "150 K": 0.124, "200 K": 0.125, "250 K": 0.126, "300 K": 0.127, "400 K": 0.127, "500 K": 0.127, "600 K": 0.127}}, "run_times": ["r²SCAN+rVV10 relaxation, perturbation theory and Allen–Feldman sums in our DFT code (100 atoms): 3,008 s on 16 vCPUs (AMD EPYC)."]}